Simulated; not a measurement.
{"formula": "YMoN3", "space_group": "Ama2", "property": "Bader charges", "method": {"name": "r²SCAN, with Bader's analysis of the density", "program": "our DFT code", "known_error": "In our tests on over 100 crystals, our DFT code's and VASP's mean charges of an element differed by 0.01 e in the median, and by about 0.3 e at most, in perchlorates, where our DFT code's match a calculation with all the electrons."}, "notes": ["Sites are numbered by element in the order of the structure's list, and are given only where an element's atoms differ by 0.05 e or more.", "A Bader charge is not an oxidation state: in a salt it's usually smaller, and in an alloy it also counts how the atoms share the space.", "Our own script averages the atoms' charges, and gives any maximum of the density on a bond between two like atoms of a non-metal or metalloid to those atoms.", "The remaining notes are on the crystal's structure and ground state.", "The gap in r²SCAN is typically 20 to 30% too narrow, by our tests."], "structure": {"cell": {"a": 3.741, "b": 14.45, "c": 5.405}, "sites": [["Y", "4b", 0.25, 0.1676, 0], ["Mo", "4b", 0.25, 0.4114, 0.0508], ["N", "4b", 0.25, 0.0551, 0.6482], ["N", "4b", 0.25, 0.3028, 0.2301], ["N", "4b", 0.25, 0.3852, 0.7298]], "relaxed_in": "r²SCAN", "starting_structure": "a calculated one from the Alexandria database"}, "values": {"mean_charges_e": {"Y": 2.16, "Mo": 2.28, "N": -1.48}, "charges_of_unlike_sites_e": {"N1": -1.47, "N2": -1.55, "N3": -1.43}, "mean_basin_volumes_Å3": {"Y": 13.6, "Mo": 10.8, "N": 16.2}}, "ground_state": {"method": "r²SCAN", "program": "our DFT code", "energy_above_hull_meV_per_atom": 34, "magnetic_order": "none"}, "notes_on_the_results": {"notes": ["The remaining notes are on the crystal's structure and ground state.", "The crystal lies 34 meV per atom above another structure of this formula, one from the Materials Project in space group C2/c."]}, "run_times": {"this_property": ["Our DFT code, r²SCAN single point with Bader charges (10 atoms, 280 k-points): 28 s on 4 vCPUs (AMD EPYC)."]}}